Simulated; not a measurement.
{"formula": "Na2AgPaBr8", "space_group": "P2/m", "property": "electric field gradients and quadrupole couplings", "method": {"name": "r²SCAN+rVV10", "program": "dft", "known_error": "In our tests on 74 crystals, 83 quadrupole couplings of various elements lay typically 10% from the measured ones, and within 25% four times in five, though small ones can be far off."}, "notes": ["The gradients are for atoms at rest. Vzz is the tensor's principal value of largest size. A coupling is the size of eQVzz/h, for the isotope's tabulated quadrupole moment Q (Stone, IAEA, INDC(NDS)-0833, 2021). A site's number counts its element's sites in the structure's order. The gradients are calculated with harder PAW data than usual, which can change the gradients at elements other than Pa by about a tenth.", "Spin–orbit coupling is left out, which can move the gradients at and beside Pa. In our tests it moved some heavy elements' by next to nothing, and Bi's in Bi₂Se₃ by over half.", "The remaining notes are on the crystal's structure and ground state.", "Few compounds of Pa have been made, so a missing competing phase is likelier than usual.", "Where empty 5f levels set the gap, that in r²SCAN+rVV10 can be far narrower than a hybrid functional's, and we haven't tested it against measurement.", "With spin–orbit coupling a gap in r²SCAN+rVV10 is usually too narrow, so it needn't be nearer the real one than the gap without."], "structure": {"cell": {"a": 6.398, "b": 8.836, "c": 6.783, "beta": 94.01}, "sites": [["Na", "2i", 0, 0.225, 0], ["Ag", "1g", 0.5, 0, 0.5], ["Pa", "1h", 0.5, 0.5, 0.5], ["Br", "2m", 0.2509, 0, 0.1884], ["Br", "2n", 0.2438, 0.5, 0.1609], ["Br", "4o", 0.2635, 0.282, 0.6532]], "relaxed_in": "r²SCAN+rVV10", "starting_structure": "a calculated one from the Alexandria database"}, "values": {"sites": {"Na": {"Vzz_1e21_V_per_m2": 0.69, "asymmetry": 0.29, "isotope": "23Na", "quadrupole_coupling_size_MHz": 1.74, "highest_NQR_line_MHz": 0.885}, "Ag": {"Vzz_1e21_V_per_m2": -15.1, "asymmetry": 0.23}, "Pa": {"Vzz_1e21_V_per_m2": 4.21, "asymmetry": 0.54, "Vzz_axis": "towards a neighbouring Br"}, "Br1": {"Vzz_1e21_V_per_m2": 20.8, "asymmetry": 0.39, "isotope": "79Br", "quadrupole_coupling_size_MHz": 155, "highest_NQR_line_MHz": 79.7}, "Br2": {"Vzz_1e21_V_per_m2": 10.6, "asymmetry": 0.42, "isotope": "79Br", "quadrupole_coupling_size_MHz": 79.0, "highest_NQR_line_MHz": 40.6}, "Br3": {"Vzz_1e21_V_per_m2": 8.69, "asymmetry": 0.7, "isotope": "79Br", "quadrupole_coupling_size_MHz": 64.9, "highest_NQR_line_MHz": 35.0}}}, "ground_state": {"method": "r²SCAN+rVV10", "program": "dft", "energy_above_hull_meV_per_atom": 56, "magnetic_order": "none"}, "run_times": {"this_property": ["r²SCAN+rVV10 single point with electric field gradients (12 atoms, 108 k-points, 800 eV cutoff): 2.1 min on 16 vCPUs (Intel Xeon)."]}}